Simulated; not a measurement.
{"formula": "RbAg2SbS4", "space_group": "P3_221", "property": "the gap and the moments in a hybrid functional", "method": {"name": "a hybrid functional, starting from the crystal as relaxed in r²SCAN+rVV10", "program": "dft", "settings": {"hybrid": "B3LYP"}, "run_in": "B3LYP", "as_run": ["The DFT code calculated the crystal as relaxed in r²SCAN+rVV10, with no atom moved, in B3LYP, which has 20% exact exchange at every range, with parameters fitted to molecules."], "in_general": "Bands and any moments are made self-consistent in the hybrid from the ground state's magnetic order, with atoms held and without spin–orbit coupling. The less a crystal screens, the more exact exchange it needs. In our tests against 125 nonmagnetic solids' measured gaps, HSE06 was mostly nearer where PBE0 gave under 5 eV, which averaged 0.5 too wide. PBE0 was nearer above. Beyond 6.5 eV both fell short. The DFT code gives the levels and the moments, and our own scripts find the band edges among them."}, "notes": ["The DFT code calculated the crystal as relaxed in r²SCAN+rVV10, with no atom moved, in B3LYP, which has 20% exact exchange at every range, with parameters fitted to molecules."], "structure": {"cell": {"a": 6.617, "c": 16.616}, "sites": [["Rb", "3a", 0.4462, 0, "2/3"], ["Ag", "6c", 0.0952, 0.3912, 0.5719], ["Sb", "3b", 0.2795, 0, "1/6"], ["S", "6c", 0.0189, 0.4969, 0.948], ["S", "6c", 0.0948, 0.7605, 0.5071]], "relaxed_in": "r²SCAN+rVV10", "starting_structure": "a measured one from the Crystallography Open Database"}, "values": {"band_gap_by_B3LYP_in_eV": 1.98}, "notes_on_the_results": {"notes": ["Band gap (B3LYP): 1.98 eV, indirect, from A to Γ. At their nearest, the two edges' k-points lie 0.19 Å⁻¹ apart. The least direct gap is 2.11 eV, at a point near k = (0, 0, 0.09). r²SCAN+rVV10's own gap is 1.03 eV, and its least direct gap is 1.15 eV. Here k is in the reciprocal axes of the conventional cell."]}, "run_times": {"this_calculation": ["B3LYP single point with band energies (24 atoms, 36 k-points, bands at 4 k-points): 2.2 min on 32 vCPUs (AMD EPYC)."]}}